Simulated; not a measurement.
{"formula": "SrCu", "space_group": "Pnma", "property": "relaxed structure and formation energy", "method": {"name": "r²SCAN", "program": "dft", "known_error": "On alloys and other crystals with few anions or none in our tests, it missed measured formation enthalpies by 0.05 eV per atom and volumes by 1.5% on average. Its competing phases and elements may have used any of our builds. Put on one zero, their energies agreed within 0.13 meV per atom in nine of ten, but about one magnetic run in fifty ended in another state."}, "notes": ["A learned potential took the relaxation's first steps, and DFT finished it. No distortion of lower symmetry was looked for, except any that an order of spins or orbitals brings, so the crystal may be unstable against one.", "The hull is built from a list of measured and predicted phases of these elements, in the same method. Most of those were relaxed by a learned potential and then loosely by DFT, which in a few left the potential's cell as it was.", "In our tests the cohesive energies of 22 transition metals missed by 0.4 eV per atom on average, and a compound carries its elements' errors in proportion.", "The states at the Fermi level are averaged over about 0.1 eV.", "The formation energy is relative to fcc Sr (ferromagnetic in r²SCAN, unlike the real metal; the moments lower that metal by about 8 meV per Sr atom) and fcc Cu."], "structure": {"cell": {"a": 8.268, "b": 4.383, "c": 6.241}, "sites": [["Sr", "4c", 0.1812, 0.25, 0.1306], ["Cu", "4c", 0.0257, 0.25, 0.587]], "relaxed_in": "r²SCAN", "before_relaxation": {"source": "a calculated one from the Alexandria database", "space_group": "Pnma", "cell": {"a": 8.294, "b": 4.395, "c": 6.282}, "sites": [["Sr", "4c", 0.1808, 0.25, 0.1322], ["Cu", "4c", 0.0263, 0.25, 0.5937]]}}, "values": {"formation_energy_eV_per_atom": -0.036, "energy_above_hull_meV_per_atom": 40, "cohesive_energy_eV_per_atom": 2.88, "band_gap_eV": 0.0, "states_at_fermi_level_per_eV_per_atom": 0.54, "unenhanced_sommerfeld_coefficient_mJ_per_K2_per_mol_of_atoms": 1.26, "density_g_per_cm3": 4.44, "volume_Å3_per_atom": 28.27, "magnetic_order": "none", "dimensions_of_bonding": 3, "is_polar": false, "nearest_neighbours_Å": {"Cu–Cu": 2.48, "Sr–Cu": 3.13}, "neighbours": {"Sr": "7 Cu at 3.13 to 3.63 Å and 6 Sr (4 at 3.98 and 2 at 4.05 Å)", "Cu": "2 Cu at 2.48 Å (124° apart) and 7 Sr at 3.13 to 3.63 Å"}, "lowest_mixture_of_other_formulas": [{"formula": "Sr2Cu", "space_group": "Pnma", "share_of_atoms": 0.6, "formation_energy_eV_per_atom": -0.037, "structure_is_by_analogy": true}, {"formula": "SrCu3", "space_group": "R-3m", "share_of_atoms": 0.4, "formation_energy_eV_per_atom": -0.062, "structure_is_from": "OQMD"}], "energy_above_that_mixture_meV_per_atom": 11}, "notes_on_the_results": {"notes": ["The crystal lies 40 meV per atom above another structure of this formula, one from the Materials Project in space group P6_3/mmc. That structure has a formation energy of −0.076 eV per atom and 31.2 Å³ per atom, and is listed with 8 atoms in its primitive cell. On its own mesh of k-points, that structure's gap is zero in r²SCAN. The Materials Project or the COD lists a sample in that space group.", "The relaxed crystal is itself among the listed phases, one built by analogy with a form of EuCu.", "No lower state came from starting with parallel spins."]}, "run_times": {"relaxation_and_ground_state": ["The learned potential PET-MAD, first guess at the structure, which DFT may not use (8 atoms): 10 s on 4 vCPUs (Intel Xeon).", "r²SCAN single point, 5 runs (8 atoms): from 5 s (144 k-points, light settings) to 11 s (384 k-points) on 4 vCPUs (AMD EPYC), summing to 42 s.", "r²SCAN relaxation (8 atoms, 168 k-points, 6 steps): 10 s on 16 vCPUs (Intel Xeon).", "r²SCAN single point with band energies (8 atoms, 200 k-points, bands at 198 k-points): 11 s on 16 vCPUs (Intel Xeon).", "Together these used 9.1 vCPU-minutes."]}}